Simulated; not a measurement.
{"material": "amorphous Ta₄₆Ti₃₈Ge₁₆ oxide", "family": "optical oxide films and glasses", "design": {"base": "Ta", "second": "Ge", "second_percent": 16, "third": "Ti", "third_percent": 38, "fourth": null, "fourth_percent": 0}, "nominal_atomic_percent": {"Ge": 4.95, "O": 69.04, "Ta": 14.24, "Ti": 11.76}, "method": "One cell of this glass, which learned potentials quenched from the melt and DFT then relaxed. One cell's values scatter about the glass's. Springs kept the hot anions from pairing. So fast a quench leaves more disorder than a real glass has, and the composition may really crystallise or unmix. VASP then calculated the cells in r²SCAN+rVV10 at one k-point, without spin. A cell counts as relaxed if no force is over 0.15 eV/Å. A learned potential proposes how the ions follow a strain or a field, and directions in which it slides are pinned. That can leave one cell's modulus a fifth too high. The moduli are Voigt's averages, an upper bound. Neighbours are counted within 1.32 times the cation's usual distance to its three nearest anions, and their means are over the cations. The mean bond length averages each kind of bond's median. The formation energy is from the elements' crystals and molecules, whose runs had their own cutoff and k-meshes, with no correction. The electrons' responses are plain r²SCAN's. The spectrum is of independent electrons on a finer mesh, with the empty bands raised by HSE06's shift. Tauc's line is fitted where α is 30,000 to 200,000 per cm, and no gap is given where it ends well below the cells' lowest transitions. The index is at 633 nm, from ε∞ in a finite field, with that spectrum's dispersion.", "check_against_measurements": {"summary": "Against measurements on dense films and bulk glasses of oxides and oxynitrides, this method's mean error, and its root-mean-square error in a change, were: density 1% low and 5% (45 cases); Young's modulus 18% low and 21% (29 cases); index 1% high and 3% (34 cases); dielectric constant κ 3% low and 37% (76 cases); Tauc gap 13% low and 23% (31 cases, and 1 with no value). Over amorphous materials of all sorts, they were 1% high and 2% for 50 bond lengths, and 1% high and 13% for 53 coordination numbers. No formation energy or thermal conductivity was compared.", "properties": {"density": {"bar": "met", "least_change_taken_as_resolved": "12%"}, "Young's modulus": {"bar": "missed, with an error in a change of 21% (23% among films), against a bar of 11% and 64% for predicting no change", "least_change_taken_as_resolved": "26%"}, "refractive index": {"bar": "missed, with an error in a change of 4.1% among films, against a bar of 3.5% and 19% for predicting no change", "least_change_taken_as_resolved": "7%"}, "dielectric constant κ": {"bar": "missed, with an error in a change of 37% (45% among films), against a bar of 15% and 90% for predicting no change", "least_change_taken_as_resolved": "57%"}, "Tauc gap": {"bar": "missed, with an error in a change of 23%, against a bar of 9% and 39% for predicting no change", "least_change_taken_as_resolved": "26%"}, "mean bond length": {"bar": "missed, with an error in a change of 2.7% among films, against a bar of 2% and 22% for predicting no change", "least_change_taken_as_resolved": "4%"}, "mean coordination number": {"bar": "missed, with an error in a change of 13% (15% among films), against a bar of 10% and 69% for predicting no change", "least_change_taken_as_resolved": "17%"}}}, "atoms_in_the_cell": {"Ge": 5, "O": 69, "Ta": 14, "Ti": 12}, "density_g_per_cm3": 5.89, "youngs_modulus_gpa": 97.393, "mean_coordination": 5.452, "mean_bond_length_angstrom": 1.934, "formation_energy_ev_per_atom": -2.937, "static_dielectric_constant": 16.141, "refractive_index": 2.145, "tauc_gap_ev": 4.333, "bulk_modulus_gpa": 76.318, "shear_modulus_gpa": 37.828, "electronic_dielectric_constant": 4.399, "hse06_gap_between_levels_at_gamma_ev": 4.368, "failures": [], "structure_from_the_learned_potential": {"cubic_cell_side_angstrom": 10.89, "positions_angstrom": {"Ge": [[7.76, 3.264, 9.662], [9.867, 10.856, 6.51], [3.58, 10.522, 8.843], [6.694, 6.145, 9.709], [5.643, 8.271, 7.584]], "O": [[5.434, 0.875, 1.288], [0.801, 3.884, 9.099], [5.58, 10.352, 3.753], [4.408, 7.587, 3.701], [6.255, 9.087, 1.122], [2.899, 9.98, 5.656], [3.465, 1.344, 4.543], [2.308, 9.388, 8.479], [0.737, 10.751, 6.456], [9.963, 7.243, 4.568], [4.14, 7.592, 8.201], [2.751, 5.151, 10.862], [8.145, 0.104, 10.251], [9.09, 2.946, 10.735], [4.193, 5.142, 5.144], [1.784, 0.78, 2.218], [0.364, 4.976, 6.038], [2.128, 6.059, 2.45], [5.605, 4.095, 3.413], [0.136, 1.534, 10.259], [0.216, 9.634, 3.509], [6.922, 6.742, 2.868], [4.363, 3.292, 1.188], [1.468, 7.039, 9.645], [0.978, 2.472, 7.027], [7.911, 2.243, 4.392], [6.985, 5.747, 0.628], [6.526, 3.931, 7.076], [5.057, 5.591, 9.852], [9.075, 9.908, 5.268], [2.667, 3.451, 3.334], [9.439, 7.487, 1.382], [9.941, 8.121, 9.714], [3.525, 0.298, 10.438], [6.33, 3.211, 10.697], [4.569, 5.776, 2.007], [7.435, 7.667, 10.197], [7.303, 9.024, 7.907], [8.105, 0.899, 1.951], [1.351, 8.13, 1.25], [3.214, 0.885, 7.672], [10.642, 10.193, 0.908], [7.933, 2.106, 8.36], [9.146, 6.655, 7.238], [10.703, 8.506, 7.124], [10.322, 3.443, 3.792], [3.46, 2.849, 9.49], [1.674, 7.426, 6.008], [5.231, 9.891, 8.467], [0.878, 1.786, 4.717], [3.74, 7.677, 0.199], [10.598, 5.357, 0.164], [5.775, 1.193, 9.321], [2.873, 5.165, 8.072], [8.843, 3.962, 6.27], [5.673, 2.344, 5.392], [7.888, 4.928, 9.064], [6.869, 6.018, 5.338], [6.511, 6.669, 7.891], [2.979, 9.27, 2.791], [9.45, 1.631, 6.249], [8.082, 9.183, 2.732], [5.294, 8.62, 5.896], [7.002, 0.568, 6.747], [7.657, 3.754, 2.074], [1.315, 3.451, 1.213], [9.222, 10.387, 8.057], [10.285, 1.884, 1.922], [3.151, 3.042, 6.325]], "Ta": [[7.141, 0.066, 8.563], [3.333, 6.438, 9.466], [6.564, 10.602, 2.169], [10.601, 3.253, 5.739], [7.579, 7.608, 1.327], [5.506, 5.965, 4.015], [2.32, 1.157, 6.006], [4.639, 1.911, 10.651], [1.087, 2.364, 2.849], [4.197, 3.233, 4.708], [7.39, 2.398, 6.264], [3.245, 7.483, 1.968], [0.102, 7.153, 0.063], [9.675, 0.772, 0.35]], "Ti": [[1.647, 9.033, 6.828], [7.571, 5.4, 6.881], [4.3, 9.315, 4.539], [2.379, 3.481, 8.149], [2.912, 4.567, 1.588], [8.691, 2.574, 2.862], [6.023, 4.336, 1.451], [10.811, 6.785, 6.083], [0.085, 3.51, 10.618], [9.134, 8.325, 8.161], [9.492, 8.869, 3.868], [1.244, 9.879, 2.102]]}}, "structure_relaxed_by_dft": {"cubic_cell_side_angstrom": 10.885, "positions_angstrom": {"Ge": [[7.757, 3.26, 9.659], [9.87, 10.841, 6.513], [3.59, 10.514, 8.861], [6.675, 6.144, 9.703], [5.652, 8.261, 7.58]], "O": [[5.443, 0.885, 1.277], [0.77, 3.898, 9.063], [5.58, 10.373, 3.762], [4.417, 7.602, 3.687], [6.194, 9.066, 1.168], [2.901, 9.973, 5.659], [3.473, 1.347, 4.536], [2.312, 9.38, 8.486], [0.747, 10.732, 6.437], [9.965, 7.234, 4.554], [4.139, 7.589, 8.189], [2.739, 5.13, 10.832], [8.126, 0.086, 10.252], [9.092, 2.94, 10.738], [4.188, 5.147, 5.152], [1.782, 0.787, 2.241], [0.365, 4.964, 6.051], [2.103, 6.072, 2.417], [5.606, 4.102, 3.425], [0.16, 1.546, 10.278], [0.217, 9.631, 3.524], [6.914, 6.704, 2.861], [4.368, 3.311, 1.184], [1.458, 7.044, 9.642], [0.985, 2.449, 7.036], [7.901, 2.229, 4.379], [6.986, 5.751, 0.62], [6.516, 3.919, 7.098], [5.039, 5.578, 9.843], [9.073, 9.88, 5.276], [2.669, 3.47, 3.329], [9.437, 7.502, 1.379], [9.915, 8.072, 9.702], [3.508, 0.311, 10.454], [6.323, 3.221, 10.691], [4.549, 5.775, 2.014], [7.391, 7.69, 10.208], [7.319, 9.016, 7.872], [8.113, 0.91, 1.929], [1.364, 8.152, 1.242], [3.256, 0.862, 7.658], [10.634, 10.187, 0.91], [7.94, 2.091, 8.359], [9.156, 6.641, 7.218], [10.71, 8.494, 7.114], [10.319, 3.444, 3.785], [3.452, 2.853, 9.464], [1.681, 7.422, 5.981], [5.251, 9.871, 8.499], [0.891, 1.809, 4.729], [3.749, 7.677, 0.194], [10.605, 5.353, 0.183], [5.758, 1.201, 9.305], [2.86, 5.19, 8.042], [8.826, 3.95, 6.266], [5.667, 2.342, 5.4], [7.892, 4.929, 9.062], [6.871, 6.029, 5.359], [6.515, 6.66, 7.89], [2.97, 9.278, 2.805], [9.448, 1.624, 6.236], [8.076, 9.191, 2.719], [5.302, 8.616, 5.885], [7.004, 0.552, 6.737], [7.653, 3.759, 2.066], [1.325, 3.437, 1.208], [9.236, 10.377, 8.068], [10.285, 1.865, 1.935], [3.154, 3.041, 6.326]], "Ta": [[7.13, 0.052, 8.56], [3.314, 6.443, 9.459], [6.562, 10.601, 2.173], [10.603, 3.235, 5.743], [7.561, 7.614, 1.321], [5.508, 5.977, 4.04], [2.332, 1.147, 6.015], [4.637, 1.924, 10.639], [1.072, 2.382, 2.854], [4.191, 3.237, 4.698], [7.381, 2.385, 6.266], [3.249, 7.493, 1.964], [0.095, 7.152, 0.087], [9.665, 0.773, 0.348]], "Ti": [[1.66, 9.016, 6.827], [7.576, 5.372, 6.893], [4.301, 9.325, 4.538], [2.375, 3.507, 8.131], [2.902, 4.577, 1.582], [8.683, 2.576, 2.856], [6.016, 4.354, 1.463], [10.814, 6.776, 6.068], [0.1, 3.508, 10.596], [9.138, 8.302, 8.135], [9.489, 8.861, 3.863], [1.245, 9.889, 2.109]]}}, "run_times": ["melt and quench on the learned potential PET-MAD-S 1.6 (with VASP's single points, to correct its pressure), 6 runs (97 to 100 atoms): 6,905 to 25,436 s each on 4 vCPUs (AMD EPYC, Intel Xeon).", "r²SCAN+rVV10 relaxation in VASP, 6 runs (97 to 100 atoms): 609 to 13,563 s each on 16 vCPUs (AMD EPYC, Intel Xeon).", "r²SCAN response to a field in VASP, 4 runs (97 to 100 atoms): 1,129 to 2,723 s each on 16 vCPUs (AMD EPYC, Intel Xeon).", "r²SCAN+rVV10 force constants in VASP, 4 runs (97 to 100 atoms): 1,003 to 1,901 s each on 16 vCPUs (AMD EPYC, Intel Xeon).", "r²SCAN+rVV10 elastic constants in VASP, 6 runs (97 to 100 atoms): 1,782 to 2,396 s each on 16 vCPUs (AMD EPYC, Intel Xeon).", "HSE06 levels in VASP, 4 runs (97 to 100 atoms): 201 to 414 s each on 16 vCPUs (AMD EPYC, Intel Xeon).", "r²SCAN optical spectrum in VASP, 4 runs (97 to 100 atoms): 564 to 990 s each on 16 vCPUs (AMD EPYC, Intel Xeon)."]}